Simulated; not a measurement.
{"formula": "C8H15ClFNO4", "space_group": "P-1", "property": "refractive index and optical absorption", "method": {"name": "r²SCAN+rVV10 by independent particles, moved to HSE06's gap, without excitons, local fields, phonons or spin–orbit coupling", "program": "dft", "known_error": "In our tests on three crystals of molecules or rare-gas atoms the refractive index was 6 to 9% too high, partly because their relaxed cells are denser than the measured ones."}, "notes": ["The onsets rest on HSE06's gap, which is too narrow in such crystals, and leave out excitons, which lower a real edge and so take back much of that error, or reverse it. In our two tests, that gap lay 0.3 and 0.4 eV above the measured edge of absorption.", "Coordinates of k are in the reciprocal axes of the conventional cell.", "The remaining notes are on the crystal's structure and ground state.", "In a crystal of molecules, the gap in r²SCAN+rVV10 was typically 35 to 45% narrower than by G₀W₀ in our tests."], "values": {"refractive_index_at_long_wavelengths": 1.57, "electronic_permittivity": 2.46, "refractive_index_at_589_nm": 1.58, "refractive_index_at_589_nm_by_polarisation": {"at 22° from b": 1.55, "at 11° from c": 1.57, "at 16° from a": 1.63}, "birefringence_at_long_wavelengths": 0.075, "birefringence_at_589_nm": 0.079, "abbe_number": 61, "onset_of_direct_absorption_at_1_per_μm_eV": 6.27, "onset_above_band_gap_eV": 0.02, "onset_of_direct_absorption_at_10_per_μm_eV": 7.45, "direct_absorption_at_589_nm_per_μm": 0, "efficiency_of_an_ideal_solar_cell_0.5_μm_thick_by_direct_absorption_percent": 0.0}, "structure": {"cell": {"a": 5.824, "b": 6.443, "c": 14.843, "alpha": 98.56, "beta": 96.29, "gamma": 93.56}, "sites": [["C", "2i", 0.0083, 0.162, 0.2022], ["C", "2i", 0.0151, 0.648, 0.8483], ["C", "2i", 0.0733, 0.724, 0.952], ["C", "2i", 0.1461, 0.4726, 0.7017], ["C", "2i", 0.194, 0.5132, 0.806], ["C", "2i", 0.2346, 0.0143, 0.3118], ["C", "2i", 0.3214, 0.3367, 0.6595], ["C", "2i", 0.3786, 0.8576, 0.0676], ["H", "2i", 0.0287, 0.602, 0.321], ["H", "2i", 0.0957, 0.0204, 0.3556], ["H", "2i", 0.1205, 0.2402, 0.5323], ["H", "2i", 0.1563, 0.6222, 0.6751], ["H", "2i", 0.1886, 0.3665, 0.8347], ["H", "2i", 0.226, 0.8593, 0.27], ["H", "2i", 0.2784, 0.4669, 0.5393], ["H", "2i", 0.3084, 0.1785, 0.6772], ["H", "2i", 0.2947, 0.7688, 0.1133], ["H", "2i", 0.3397, 1.022, 0.0786], ["H", "2i", 0.3649, 0.5958, 0.8275], ["H", "2i", 0.4105, 0.2407, 0.5276], ["H", "2i", 0.4024, 0.0532, 0.3526], ["H", "2i", 0.4356, 0.1534, 0.925], ["H", "2i", 0.4977, 0.4081, 0.6812], ["O", "2i", 0.0724, 0.2579, -0.004], ["O", "2i", 0.1482, 0.9714, 0.8002], ["O", "2i", 0.2123, 0.1733, 0.2531], ["O", "2i", 0.2985, 0.7678, 0.9734], ["N", "2i", 0.2807, 0.3176, 0.5577], ["Cl", "2i", 0.2489, 0.7937, 0.5175], ["F", "2i", 0.1974, 0.4695, 0.1643]], "relaxed_in": "r²SCAN+rVV10", "starting_structure": "a measured one from the Crystallography Open Database"}, "ground_state": {"method": "r²SCAN+rVV10", "program": "dft", "energy_above_hull_meV_per_atom": 192, "magnetic_order": "none"}, "notes_on_the_results": {"notes": ["Every transition is moved up by 1.08 eV, which makes the least direct gap 6.27 eV, as in HSE06. That is also its band gap, to within 0.02 eV.", "The transition across r²SCAN+rVV10's least direct gap, at the zone-boundary point k = (0, 0, 0.5), is weak: its Kane energy 2|p|²/m is 0.12 eV, as a mean over polarisations. That is summed over the 2 transitions within about 0.03 eV of the lowest. The first transition at that point whose mean Kane energy is 1 eV or more lies 1.13 eV higher.", "Some polarisation reaches 1 per μm at 6.27 eV, and at 6.60 eV all of them do, a spread of 0.33 eV. The first polarisation lies at 30° from c and the last at 23° from b, 78° apart. In between, the strongest absorption falls back to 1.7 per μm, at 6.50 eV.", "Up to 13 eV, the mean ε₂, smoothed by 0.1 eV, has peaks of 1.5 at 8.1 eV, 2.0 at 9.4 eV and 2.4 at 11.2 eV.", "The remaining notes are on the crystal's structure and ground state.", "Its volume ends 5% smaller than in the measured structure from which it began. The calculation leaves out thermal and zero-point expansion."]}, "run_times": {"this_property": ["HSE06 single point with band energies (60 atoms, 12 k-points, bands at 6 k-points): 33 s on 16 vCPUs (Intel Xeon).", "r²SCAN+rVV10 single point with independent-particle optics (60 atoms, 40 k-points, 20-point k-mesh for the optics, 228 bands, k·p interpolation between the k-points): 41 s on 16 vCPUs (Intel Xeon).", "r²SCAN+rVV10 single point with independent-particle optics (60 atoms, 40 k-points, 1 k-point for the optics, 95 empty bands): 53 s on 16 vCPUs (Intel Xeon).", "Together these used 34 vCPU-minutes."]}}